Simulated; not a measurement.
{"formula": "MgFeGeO4", "space_group": "Imma", "property": "phonon spectrum", "method": {"name": "harmonic phonons by finite displacements in r²SCAN+U", "program": "The DFT code for the forces and phonopy 4.13 for the interpolation, with our own scripts for the force constants and sums", "known_error": "In our tests of r²SCAN on magnetic insulators, mostly with a U, the highest optical frequency at Γ, without any longitudinal shift, was typically 1% from the measured one and at worst 35% (17 crystals), and the entropy, which lacks the spins' part, up to 22% too low (4)."}, "notes": ["The force constants are from frozen waves at 5 distinct wavevectors, on a superlattice that is at least 11 Å across.", "The LO–TO splitting is from Born charges and ε∞ found by perturbation theory with PBEsol+U, on the crystal as relaxed in PBEsol+U, with a U of 3.5 eV on Fe, so the longitudinal modes and the highest frequency are less sure than the rest.", "The optical frequencies at Γ are without the shift of the longitudinal modes.", "The sums over the modes are given whether or not the crystal survives to each temperature, and leave out anharmonicity, thermal expansion and the spins' part.", "An instability between the calculated wavevectors could be missed, as could a weak one to a uniform strain.", "The Debye temperature is that of a Debye spectrum with the same mean frequency, and can lie far from the usual one, which rests on the sound waves.", "The dispersion's lines are in the reciprocal axes of the conventional cell, and run from Γ up to the wave that doubles the primitive cell. A point with * is interpolated, which is least sure for the lowest branches, and can make a real mode imaginary. At ζ = 0 the longitudinal modes have their shift for that direction.", "Wavevectors q are in the reciprocal axes of the conventional cell.", "The remaining notes are on the crystal's structure and ground state.", "In our tests on oxides, the gap in r²SCAN with a U missed measured ones by 0.5 eV on average, and was about as often too wide as too narrow.", "r²SCAN+U can choose the wrong magnetic order, or give one to a crystal that really has none."], "values": {"has_imaginary_modes": false, "highest_frequency_cm-1": 782, "optical_frequencies_at_gamma_cm-1": [167, 169, 184, 190, 201, 202, 207, 209, 249, 259, 275, 288, 289, 291, 323, 325, 340, 348, 357, 382, 388, 392, 393, 419, 427, 456, 475, 485, 489, 490, 501, 642, 658, 662, 663, 664, 665, 734, 749], "highest_longitudinal_frequency_at_gamma_cm-1": 771, "frequencies_at_zone_boundary_cm-1": {"q = (1/2, 0, 1/2)": [119, 120, 127, 133, 177, 182, 203, 208, 210, 220, 232, 260, 261, 284, 311, 322, 323, 344, 346, 349, 358, 361, 370, 384, 385, 393, 404, 432, 461, 466, 493, 498, 500, 515, 648, 648, 656, 670, 713, 716, 748, 763], "q = (0, 1/2, 1/2)": [125, 126, 126, 134, 160, 170, 181, 203, 204, 224, 232, 292, 299, 300, 312, 323, 325, 330, 339, 348, 350, 356, 370, 384, 390, 392, 393, 398, 466, 476, 497, 499, 503, 503, 652, 660, 663, 664, 694, 717, 747, 782], "q = (0, 0, 1)": [128, 149, 154, 173, 176, 189, 194, 206, 214, 219, 250, 261, 274, 278, 286, 291, 303, 317, 344, 354, 364, 367, 377, 396, 398, 408, 433, 443, 445, 447, 478, 500, 506, 516, 632, 660, 662, 666, 725, 727, 731, 770], "q = (1/2, 1/2, 0)": [138, 138, 161, 161, 182, 182, 198, 198, 230, 230, 234, 234, 297, 297, 304, 304, 324, 324, 331, 331, 377, 377, 385, 385, 397, 397, 436, 436, 446, 446, 490, 490, 504, 504, 649, 649, 668, 668, 725, 725, 748, 748]}, "dispersion_cm-1": {"(ζ, 0, 0)": {"ζ = 0": [0, 0, 0, 168, 169, 184, 190, 201, 202, 207, 209, 249, 259, 275, 288, 289, 291, 323, 325, 340, 357, 382, 387, 388, 393, 419, 427, 456, 473, 475, 485, 489, 490, 501, 642, 658, 662, 664, 665, 734, 749, 756], "ζ = 1/2*": [105, 121, 141, 176, 177, 183, 192, 202, 204, 223, 228, 244, 251, 303, 317, 319, 320, 338, 347, 348, 351, 358, 364, 375, 392, 411, 424, 431, 456, 472, 491, 492, 504, 505, 645, 650, 656, 670, 710, 733, 739, 756], "ζ = 1": [128, 149, 154, 173, 176, 189, 194, 206, 214, 219, 250, 261, 274, 278, 286, 291, 303, 317, 344, 354, 364, 367, 377, 396, 398, 408, 433, 443, 445, 447, 478, 500, 506, 516, 632, 660, 662, 666, 725, 727, 731, 770]}, "(0, ζ, 0)": {"ζ = 0": [0, 0, 0, 167, 169, 186, 190, 201, 202, 207, 209, 252, 259, 275, 288, 289, 291, 323, 325, 348, 357, 377, 382, 389, 392, 393, 419, 456, 475, 485, 487, 489, 490, 501, 642, 662, 663, 664, 665, 734, 749, 771], "ζ = 1/2*": [108, 121, 163, 164, 167, 174, 182, 185, 203, 214, 223, 269, 304, 319, 319, 320, 322, 329, 331, 340, 347, 361, 363, 384, 385, 390, 402, 416, 469, 476, 492, 498, 499, 505, 658, 658, 661, 665, 691, 730, 740, 775], "ζ = 1": [128, 149, 154, 173, 176, 189, 194, 206, 214, 219, 250, 261, 274, 278, 286, 291, 303, 317, 344, 354, 364, 367, 377, 396, 398, 408, 433, 443, 445, 447, 478, 500, 506, 516, 632, 660, 662, 666, 725, 727, 731, 770]}, "(0, 0, ζ)": {"ζ = 0": [0, 0, 0, 167, 169, 184, 190, 202, 203, 207, 209, 249, 261, 275, 288, 289, 291, 323, 325, 340, 348, 381, 388, 392, 393, 419, 427, 431, 475, 481, 485, 489, 499, 501, 642, 658, 662, 663, 664, 731, 749, 770], "ζ = 1/2*": [79, 82, 144, 166, 179, 182, 191, 194, 200, 205, 213, 247, 274, 280, 287, 319, 326, 332, 335, 349, 353, 365, 377, 382, 396, 410, 413, 418, 470, 477, 480, 491, 505, 512, 636, 662, 662, 665, 687, 729, 744, 772], "ζ = 1": [128, 149, 154, 173, 176, 189, 194, 206, 214, 219, 250, 261, 274, 278, 286, 291, 303, 317, 344, 354, 364, 367, 377, 396, 398, 408, 433, 443, 445, 447, 478, 500, 506, 516, 632, 660, 662, 666, 725, 727, 731, 770]}}, "density_of_states": {"bin_width_cm-1": 40, "percent_of_modes": [0, 1, 2, 5, 11, 7, 4, 8, 12, 11, 5, 5, 10, 0, 0, 0, 9, 2, 6, 2]}, "mean_frequency_cm-1": 389, "mean_frequency_by_element_cm-1": {"Mg": 331, "Fe": 223, "Ge": 296, "O": 467}, "debye_temperature_of_the_mean_frequency_K": 745, "widest_gap_cm-1": 116, "branch_groups": [{"branches": 34, "range_cm-1": [0, 516], "kinetic_energy_percent": {"O": 50, "Fe": 18, "Mg": 17, "Ge": 15}}, {"branches": 8, "range_cm-1": [632, 782], "kinetic_energy_percent": {"O": 88, "Ge": 11}}], "zero_point_energy_meV_per_atom": 72.3, "vibrational_free_energy_meV_per_atom": {"50 K": 72, "100 K": 71, "200 K": 65, "298 K": 52, "600 K": -23, "1000 K": -178}, "vibrational_entropy_J_per_K_mol_atoms": {"50 K": 0.4, "100 K": 2.7, "200 K": 9.6, "298 K": 16.1, "600 K": 30.9, "1000 K": 42.9}, "isochoric_heat_capacity_J_per_K_mol_atoms": {"50 K": 1.4, "100 K": 6.0, "200 K": 14.1, "298 K": 18.5, "600 K": 22.9, "1000 K": 24.2}, "isochoric_specific_heat_at_298_K_J_per_g_K": 0.596, "mean_on_site_force_constant_N_per_m": {"Mg": 171, "Fe": 190, "Ge": 525, "O": 234}, "rms_displacement_along_one_axis_at_298_K_Å": {"Mg": 0.07, "Fe": 0.066, "Ge": 0.056, "O": 0.07}, "rms_displacement_along_one_axis_at_0_K_Å": {"Mg": 0.049, "Fe": 0.04, "Ge": 0.033, "O": 0.052}, "rms_displacement_by_axis_at_298_K_Å": {"Mg": {"a": 0.071, "b": 0.066, "c": 0.071}, "Fe": {"a": 0.066, "b": 0.068, "c": 0.065}, "Ge": {"a": 0.056, "b": 0.056, "c": 0.056}, "O": {"a": 0.07, "b": 0.07, "c": 0.07}}}, "structure": {"cell": {"a": 5.823, "b": 5.966, "c": 8.368}, "sites": [["Mg", "4a", 0, 0, 0], ["Fe", "4c", 0.25, 0.25, 0.25], ["Ge", "4e", 0, 0.25, 0.6248], ["O", "8h", 0, 0.0079, 0.7492], ["O", "8i", 0.2498, 0.25, 0.9971]], "relaxed_in": "r²SCAN+U (U = 2.5 eV on Fe)", "starting_structure": "a calculated one from the Alexandria database"}, "ground_state": {"method": "r²SCAN+U", "program": "dft", "energy_above_hull_meV_per_atom": 0, "magnetic_order": "antiferromagnetic"}, "notes_on_the_results": {"notes": ["The zone's boundary is listed only where a wave doubles the cell. The softest mode there has 41% of its kinetic energy on Fe, 39% on Ge and 19% on O, and moves the atoms mostly along b. Fe moves furthest.", "The forces are those of its calculated antiferromagnetic order at 0 K."]}, "run_times": {"this_property": ["r²SCAN+U single point, 67 runs (spin-polarised): from 27 s (28 atoms, 108 k-points) to 5.6 min (56 atoms, 54 k-points) on 16 vCPUs, summing to 2.3 h.", "PBEsol+U single point, 2 runs (28 atoms, 36 k-points, spin-polarised): 18 to 21 s each on 4 vCPUs (AMD EPYC).", "PBEsol+U single point (28 atoms, 150 k-points, spin-polarised): 12 s on 16 vCPUs (AMD EPYC).", "PBEsol+U search for the lowest filling of the orbitals (28 atoms, 8 k-points, spin-polarised, light settings): 32 s on 4 vCPUs (AMD EPYC).", "PBEsol+U relaxation (28 atoms, 36 k-points, spin-polarised, 6 steps): 15 s on 16 vCPUs (AMD EPYC).", "PBEsol+U single point with band energies, 2 runs (28 atoms, 150 k-points, spin-polarised): 13 s (bands at 4 k-points) and 26 s (bands at 72 k-points) on 16 vCPUs (AMD EPYC).", "PBEsol+U DFPT permittivity and Born charges with their ground state (28 atoms, 72 k-points, further k-points of its own for the field's response, spin-polarised): 1.9 min on 16 vCPUs (AMD EPYC).", "phonopy, phonon spectrum and thermal properties from given force constants (14 atoms): 5 s on 4 vCPUs (AMD EPYC).", "phonopy, phonon density of states from given force constants (14 atoms): 3 s on 4 vCPUs (AMD EPYC).", "phonopy, phonon dispersion from given force constants (14 atoms): 1 s on 4 vCPUs (AMD EPYC).", "Together these used 38 vCPU-hours."]}}